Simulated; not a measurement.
{"material": "amorphous Si₅₆B₃₂Mg₁₂ oxide", "nominal_atomic_percent": {"B": 11.76, "Mg": 4.41, "O": 63.24, "Si": 20.59}, "how_its_cells_were_made": "The learned potential PET-MAD-S 1.6 cooled 6 melts of about 102 atoms (starting temperature 4100 to 4400 K) at 110 to 120 K/ps, with its pressure corrected to DFT's, to 45% of their starting temperature, and then to 300 K in a few ps. VASP, in r²SCAN+rVV10 without spin, then relaxed each glass's atoms and volume at 0 K. Springs kept the hot anions from pairing. So fast a quench leaves more disorder than a real glass has, and the composition may really crystallise or unmix.", "cell": "Number 4 of 6. One cell's values scatter about the glass's.", "atoms_in_the_cell": {"B": 12, "Mg": 5, "O": 65, "Si": 21}, "structure": {"method": "A learned potential's quench, last relaxed in r²SCAN+rVV10 by our DFT code.", "cubic_cell_side_angstrom": 10.972, "positions_angstrom": {"B": [[4.69, 1.73, 0.82], [1.35, 8.5, 7.94], [4.93, 8.92, 2.01], [9.59, 3.03, 10.88], [10.89, 1.12, 9.99], [8.28, 8.76, 1.22], [6.17, 9.66, 0.03], [3.57, 10.89, 5.27], [5.89, 5.14, 1.3], [8.23, 9.7, 3.58], [1.6, 8.52, 5.58], [0.81, 10.77, 1.02]], "Mg": [[9.28, 7.35, 3.83], [2.04, 3.77, 7.98], [4.88, 5.98, 6.75], [10.84, 5.78, 8.76], [1.98, 9.74, 10.08]], "O": [[6.69, 6.0, 7.12], [4.05, 1.74, 2.01], [10.55, 0.65, 4.21], [6.9, 3.68, 4.07], [2.77, 0.2, 6.31], [9.67, 10.88, 6.52], [9.1, 6.58, 8.88], [4.79, 10.29, 5.44], [7.74, 0.81, 8.01], [1.95, 7.86, 4.43], [2.28, 6.13, 2.6], [2.31, 4.3, 4.52], [6.62, 5.69, 2.3], [2.12, 8.15, 6.77], [0.0, 7.39, 2.56], [10.93, 3.42, 4.95], [3.18, 0.2, 4.0], [9.08, 4.97, 6.14], [8.11, 8.56, 2.57], [7.17, 9.66, 4.53], [0.45, 4.26, 2.59], [5.29, 9.96, 2.78], [5.91, 10.45, 9.92], [0.09, 6.07, 4.69], [4.53, 5.22, 1.41], [10.08, 0.67, 9.02], [7.45, 9.45, 0.4], [9.39, 8.21, 0.62], [0.46, 4.75, 7.17], [1.19, 9.98, 8.13], [9.49, 2.41, 2.52], [3.36, 10.59, 8.9], [5.1, 9.05, 0.64], [3.55, 4.45, 6.9], [10.58, 0.16, 1.61], [0.07, 7.83, 7.95], [4.34, 7.77, 2.46], [6.55, 3.04, 9.05], [5.15, 1.18, 8.09], [8.35, 2.52, 10.71], [0.87, 0.33, 10.59], [1.68, 2.11, 3.18], [1.8, 5.32, 9.35], [10.73, 2.4, 10.49], [7.63, 6.35, 4.61], [6.18, 1.12, 4.15], [6.52, 4.59, 0.21], [3.12, 6.96, 0.26], [0.51, 6.8, 10.92], [8.97, 4.99, 3.03], [4.64, 5.58, 4.89], [0.89, 9.22, 0.74], [8.85, 9.35, 8.47], [9.72, 4.21, 0.61], [6.63, 2.56, 6.39], [2.11, 8.01, 9.17], [4.08, 1.25, 10.66], [5.98, 2.17, 0.69], [8.83, 7.58, 6.49], [9.47, 9.27, 4.3], [0.74, 9.57, 5.47], [4.47, 2.9, 4.89], [8.38, 10.96, 2.9], [2.07, 0.02, 1.65], [1.82, 1.77, 8.18]], "Si": [[4.68, 0.4, 9.41], [9.89, 3.95, 2.2], [9.08, 10.89, 8.02], [6.04, 2.55, 4.87], [1.97, 6.68, 10.14], [1.14, 3.45, 3.83], [7.98, 6.19, 6.27], [6.84, 3.1, 10.64], [2.21, 0.27, 7.81], [7.41, 5.11, 3.56], [9.39, 7.88, 8.03], [5.86, 10.5, 4.22], [3.75, 4.32, 5.28], [10.92, 7.93, 0.97], [9.75, 0.83, 2.8], [10.35, 10.34, 5.17], [3.6, 6.52, 1.75], [1.16, 6.75, 3.59], [6.58, 1.91, 7.86], [2.75, 1.02, 2.7], [10.65, 4.8, 5.79]]}}, "density": {"method": "The volume that VASP's r²SCAN+rVV10 gave after the learned potential's quench.", "known_error": "It was 4% from the measured density (root mean square) in 45 oxide glasses and dense films.", "g_per_cm3": 2.36}, "thermal_conductivity": {"method": "Calculated by the harmonic theory of Allen and Feldman, in r²SCAN+rVV10 without spin, by our plane-wave PAW DFT code. That relaxed the cell's atoms again at its volume, to 0.003 eV/Å, and found its force constants by perturbation theory, at 500 eV and Γ. They were interpolated to 4×4×4 wavevectors, with the long-ranged forces of the Born charges. A mode's diffusivity sums its couplings to the others by the heat flux, and we gave that sum's delta function a Gaussian's standard deviation of 1.6 meV, which is four spacings of the lower half of the modes. The modes have Bose–Einstein statistics, and the structure is frozen at every temperature. Anharmonicity, the long free paths of sound waves, any electrons' heat and a film's interfaces are left out.", "known_error": "It usually reads low, and it failed its check on films. For about 55 bulk oxide glasses at room temperature, it gave a median 0.8 of the measured value, and 0.65 to 1.1 for eight in ten. About a quarter of those were measured as diffusivities, which we multiplied by our own heat capacities. For 19 oxide and nitride films the median was 0.8 too, but that range was 0.5 to 1.6, and it predicted the changes between one laboratory's films no better than assuming none. In–Zn and In–Ga–Zn oxides read 0.45 to 0.75, and no oxide of Hf or Zr could be checked. Other temperatures are nearly unchecked, and the cold values can be much lower still, as Si₃N₄'s was at 100 K.", "at_300_k_w_per_m_k": 0.868, "along_x_y_and_z_at_300_k_w_per_m_k": [0.948, 0.704, 0.951], "by_temperature_w_per_m_k": {"100 K": 0.425, "150 K": 0.594, "200 K": 0.714, "250 K": 0.801, "300 K": 0.868, "400 K": 0.962, "500 K": 1.02, "600 K": 1.06}}, "dielectric_response": {"method": "Perturbation theory in r²SCAN+rVV10 by our DFT code, on a shifted 2×2×2 mesh, with the ions' part from the harmonic modes at Γ. One soft mode can dominate that part in a cell.", "known_error": "These weren't themselves checked against measurements. In 356 oxide cells both constants were a median 2% above those of a method in VASP, whose static constant erred by about 25% against measured oxides. That one was 1.6 to 1.8 times too high for five of nine films with much La or Zr, and only 0.4 to 0.6 of the four highest measured constants, those of Nb₂O₅, SrTa₂O₆, LaLuO₃ and a bismuth borate.", "electronic_dielectric_constant": 2.32, "static_dielectric_constant": 4.88, "mean_born_charges_e": {"B": 2.33, "Mg": 2.0, "O": -1.63, "Si": 3.24}}, "run_times": ["r²SCAN+rVV10 relaxation, perturbation theory with a field and Allen–Feldman sums in our DFT code (103 atoms): 458 s on 16 vCPUs (AMD EPYC)."]}